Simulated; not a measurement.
{"formula": "In5Ga2Sn4", "space_group": "P2/m", "property": "electric field gradients and quadrupole couplings", "method": {"name": "r²SCAN", "program": "dft", "known_error": "In our tests on 74 crystals, 83 quadrupole couplings of various elements lay typically 10% from the measured ones, and within 25% four times in five, though small ones can be far off."}, "notes": ["Spin–orbit coupling is left out, which can move the gradients at and beside In and Sn. In our tests it moved some heavy elements' by next to nothing, and Bi's in Bi₂Se₃ by over half.", "The remaining notes are on the crystal's structure and ground state.", "r²SCAN puts grey tin, the reference for Sn, about 0.1 eV per atom too far below white tin, the metal (against the real difference in Mehl et al., arXiv:2010.07168). So a metal's formation energy can be about 0.1 eV too high for each Sn atom, as our fit to measured intermetallics also finds, with a wide scatter. That changes its energy above the hull only where elemental Sn is a competing phase."], "caution": "Some of these results are doubtful; see the notes after them.", "structure": {"cell": {"a": 8.32, "b": 3.161, "c": 10.728, "beta": 95.86}, "sites": [["In", "1a", 0, 0, 0], ["In", "2m", 0.0565, 0, 0.3061], ["In", "2m", 0.3104, 0, 0.8483], ["Ga", "2m", 0.44, 0, 0.3719], ["Sn", "2n", 0.241, 0.5, 0.5595], ["Sn", "2n", 0.3397, 0.5, 0.1333]], "relaxed_in": "r²SCAN", "starting_structure": "a calculated one from the Alexandria database"}, "values": {"sites": null}, "ground_state": {"method": "r²SCAN", "program": "dft", "energy_above_hull_meV_per_atom": 133, "magnetic_order": "none"}, "notes_on_the_results": {"notes": ["The gradients are for atoms at rest. Vzz is the tensor's principal value of largest size, in 10²¹ V/m², and η its asymmetry. C_Q is the size of eQVzz/h, for ⁶⁹Ga, which has spin 3/2 and Q = +171 mb (Stone, IAEA, INDC(NDS)-0833, 2021). A site's number counts its element's sites in the structure's order. None is given as a value, since a gradient at Ga didn't settle.", "The gradient at Ga didn't settle, since its Vzz of about −1.68 changes by 0.47 on a coarser mesh of k-points.", "Vzz at other sites: In1 +3.71, In2 −3.64, In3 +4.72, Sn1 −1.38, Sn2 −1.51. Vzz at Sn is unsure, since it changes much with the k-points.", "At another element's site that isn't called unsure, a coarser mesh of k-points may change the gradient by up to a quarter, or by 0.04 × 10²¹ V/m² where it is small.", "The remaining notes are on the crystal's structure and ground state.", "Started from a learned potential's guess instead, DFT relaxes the crystal into another form, with space group P2/m and 26.13 Å³ per atom, which is 10 meV per atom lower, and which the energy above the hull doesn't count."]}, "run_times": {"this_property": ["r²SCAN single point with electric field gradients, 2 runs (11 atoms): 10 s (320 k-points) and 18 s (660 k-points) on 16 vCPUs (AMD EPYC)."]}}